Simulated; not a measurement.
{"formula": "Sr2TiO(PO4)2", "space_group": "Cc", "property": "spin–orbit splittings at the band edges", "method": {"name": "r²SCAN with spin–orbit coupling", "program": "dft", "known_error": "In our tests on 11 semiconductors with no atom heavier than tellurium, r²SCAN's split-off energies were typically 5% under the measured ones (in Carrier and Wei, arXiv:cond-mat/0403409), while its gaps are usually too narrow, and its spin splittings have had only one test against measurement (Sakano et al., arXiv:1205.3005)."}, "notes": ["The bands, and so the gap, were made self-consistent with spin–orbit coupling, with no atom moved.", "Coordinates of k are in the reciprocal axes of the conventional cell.", "The remaining notes are on the crystal's structure and ground state.", "In a wide-gap oxide of Ti, V, Nb, Ta, Mo or W, the gap in r²SCAN is typically 0 to 15% below the measured edge of absorption, by our tests."], "values": {"r²SCAN_gap_without_the_coupling_eV": 3.28, "r²SCAN_gap_with_the_coupling_eV": 3.28, "valence_top_at": "zone-boundary point k = (0, 1, 0)", "conduction_bottom_at": "zone-boundary point k = (0, 1, 0)", "valence_spin_splitting_meV": 0, "valence_spin_splitting_coefficient_α_eV_Å": "under 0.05", "conduction_spin_splitting_meV": 0, "conduction_spin_splitting_coefficient_α_eV_Å": "under 0.05"}, "structure": {"cell": {"a": 7.376, "b": 15.866, "c": 6.767, "beta": 120.54}, "sites": [["Sr", "4a", -0.0018, 0.0444, -0.0021], ["Sr", "4a", 0, 0.3758, 0.5], ["Ti", "4a", 0.2342, 0.2474, 0.2357], ["P", "4a", -0.0007, 0.1626, 0.5003], ["P", "4a", -0.0006, 0.4236, 0.0001], ["O", "4a", 0.0017, 0.2075, 0.0037], ["O", "4a", 0.11, 0.1068, 0.7135], ["O", "4a", 0.1219, 0.3643, 0.214], ["O", "4a", 0.1563, 0.2224, 0.4769], ["O", "4a", 0.1628, 0.4769, 0.9858], ["O", "4a", 0.3371, 0.0233, 0.5168], ["O", "4a", 0.3433, 0.2771, 0.0221], ["O", "4a", 0.3774, 0.1349, 0.2853], ["O", "4a", 0.3889, 0.3935, 0.7876]], "relaxed_in": "r²SCAN", "starting_structure": "a calculated one from the Materials Project"}, "ground_state": {"method": "r²SCAN", "program": "dft", "energy_above_hull_meV_per_atom": 0, "magnetic_order": "none"}, "notes_on_the_results": {"notes": ["Without the coupling, neither edge is a threefold level that lies clear of the other bands, so no split-off energy is given.", "Spins at the valence edge: the band's two branches lie within 1 meV of each other. Near the zone-boundary point k = (0, 1, 0) they have no splitting that is linear in k, or one with a coefficient under 0.05 eV Å.", "Spins at the conduction edge: the band's two branches lie within 1 meV of each other. Near the zone-boundary point k = (0, 1, 0) they have no splitting that is linear in k, or one with a coefficient under 0.05 eV Å."]}, "run_times": {"this_property": ["r²SCAN+SOC single point with band energies (28 atoms, 36 k-points, with a search for the band edges over many further k-points): 97 s on 16 vCPUs (AMD EPYC)."]}}